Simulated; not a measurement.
{"property": "hyperfine couplings of a paramagnetic defect, as ESR and ENDOR would see them", "host": "silicon", "formula": "Si", "defect": "Ga on a site of Si next to an interstitial Mn", "symbol": "Ga_Si–Mn_i", "charge": 0, "spin_S": "2", "method": "Every coupling is calculated by DFT, and not measured, in the plane-wave PAW program VASP 6.6.1 (a patched build), with the tensors as in Szász, Hornos, Marsman and Gali (Phys. Rev. B 88, 075202). Each is under its method's name: the screened hybrid HSE06; DD-PBE0, an unscreened hybrid with a share of 1/ε∞ = 0.089 of exact exchange (with ε∞ from HSE06 in our DFT code); the meta-GGA r²SCAN; or the GGA PBEsol. With less exact exchange a trapped carrier tends to spread further. The cell has 216 sites, on r²SCAN's lattice from our DFT code, with the Γ point alone, a cutoff of 400 eV and the PAW files Ga_GW, Mn_pv and Si_GW. The starting structure and the spin came from an earlier search over sites, shapes and spins, in r²SCAN and HSE06 in our DFT code. HSE06 relaxed it at that spin, aiming at forces under 0.05 eV/Å. Each method was then made self-consistent at that one structure and spin, from HSE06's orbitals. To show the one k-point's error, which is probably smaller in the hybrids, PBEsol was also run on a 2×2×2 Monkhorst–Pack mesh. The contact term includes VASP's perturbative term for the core's polarisation at Mn, which VASP finds with a GGA's potential in every method. It leaves out the frozen core's polarisation at Ga and Si. No quadrupole coupling is given for Ga, as the field gradient there depends too much on the PAW file or on spin–orbit coupling. No zero-field splitting is given, since this method can't give one for spins on heavier atoms or on separate anions. The calculation is scalar-relativistic, with no spin–orbit coupling, and so has no g shift and no orbital term. It has no vibrations either. Nuclear spins, moments and abundances are from EasySpin's table, after Stone (IAEA INDC(NDS)-0658 and 0650).", "lab_check": "For transition-metal guests' own nuclei, the method missed its check against 28 measured couplings: HSE06's median error in a coupling's size was 39%, with 8 within 30%. DD-PBE0's was 39%, r²SCAN's 51% and PBEsol's 48%. Even the 16 d³ and d⁵ ions of V to Fe, which have little orbital moment, were all too small in size in HSE06, by 30 to 57%. The 5 d⁷ and d⁸ ions of Co, Ni and Cu, whose orbital term is left out, were all too large, by 15 to 216%. For nuclei other than transition-metal guests' own, the method passed its check against 73 measured couplings of 45 centres: HSE06's median error in a coupling's size was 7%, with 65 within 30%. DD-PBE0's was 7%, r²SCAN's 10% and PBEsol's 19%. HSE06's median error in 16 measured quadrupole couplings' sizes was 8%, and 58 of 71 centres had the point group of their source's model. Signs weren't checked, and many of the measured values were read from abstracts or from others' tables. Another 8 measured centres have no finished calculation.", "known_error": "In tests in HSE06 on a few centres, the largest coupling of the atom with the most spin changed by up to 7% in a cell twice as large (5 centres, in SiC, AlN, Si₃N₄ and HfO₂), by up to 3% with a higher cutoff and finer grids (9 centres), and by under 1% when relaxed further (10). In the first two of those tests, weaker couplings changed by up to 11% and 6%. All of those were at the Γ point. For five more centres in smaller cells of InGaZnO₄, In₂O₃ and ZnO, three of them at a mean-value point, the higher cutoff and finer grids changed none by over 4%. In narrower gaps the spin reaches further, and the errors are larger: for Se⁺ in Si, in PBEsol, 512 sites on a mesh changed the nearest Si's coupling by about 20%, and a weaker one by over a factor of two. Each PAW file was tested on a few small radicals or free ions, against all-electron X2C in PySCF in the same functional, with the coupling's operator by our own code. Each isotope below has VASP's error in a for the worst test with s-like spin, and for the worst with pure p or d spin, whose a comes from polarisation alone, where there was such a test. Those errors are percentages of the all-electron HSE06 value, and a positive one lies on the side away from zero. With p or d spin, much of r²SCAN's and PBEsol's difference from HSE06 in a is this error in the core's treatment, so b and the atoms' spins compare the functionals more fairly. The field gradients weren't tested in that way. Quadrupole couplings of B, Zn, Ga, Ge and In may be somewhat off. Searching 61 defects again, with three times the random moves, found a lower state at 7 of their 183 stable charges (4%).", "definitions": "Couplings are for H = S·A·I, with the state's whole spin S, and include the sign of the isotope's magnetic moment. The isotropic part a is the contact term. The axial part b is half of the dipolar principal value of largest size, so an axial tensor has a + 2b along its axis and a − b across it. At g = 2, 28.0 MHz splits a line by 1 mT. Vzz is the electric field gradient's principal value of largest size, and η is |Vxx − Vyy|/|Vzz|. In the methods other than HSE06, b and Vzz are from the principal values whose axes lie nearest to HSE06's. An atom's spin is the net spin, in electrons, of all the space that is nearer to it than to any other atom, so a vacancy's is shared among its neighbours. The parts by angular momentum are those within its PAW sphere, which misses much of a diffuse orbital and can take in some of a neighbour's. Places are in Å from the defect's middle. They and the axes are in the Cartesian frame of the primitive cell below. A small v is a vacancy.", "notes": ["Spin lies in the d shell of Mn. Except in high-spin d⁵ and octahedral d³, the missing orbital term can change its couplings by up to a factor of three, or even their sign."], "structure_in_HSE06": {"in_words": "One Mn lies between the sites, with 9 Si at 2.45 to 2.80 Å and 1 Ga at 2.49 Å. One Ga lies on a 4-fold site of Si, with 4 Si at 2.34 to 2.47 Å and 1 Mn at 2.49 Å. Those two atoms are 2.49 Å apart.", "atoms_as_element_x_y_z_spin": ["Mn -0.71 0.73 0.71 3.89", "Ga 0.71 -0.73 -0.71 0.04", "Si 2.07 -2.06 -2.07 0.00", "Si -2.14 -0.66 2.14 0.02", "Si -0.76 -2.03 0.76 0.01", "Si -0.76 0.78 -1.99 0.03", "Si 1.99 0.78 0.76 0.03", "Si -2.20 2.17 -0.69 0.03", "Si 0.69 2.17 2.20 0.03", "Si -0.73 3.47 0.73 0.01", "Si -3.51 0.76 0.72 -0.02", "Si -0.72 0.76 3.51 -0.02"]}, "spin_on_all_atoms_by_element": {"HSE06": {"Ga": 0.04, "Mn": 3.89, "Si": 0.07}, "DD-PBE0": {"Ga": 0.06, "Mn": 3.53, "Si": 0.41}, "r²SCAN": {"Ga": 0.06, "Mn": 3.62, "Si": 0.33}, "PBEsol": {"Ga": 0.08, "Mn": 3.17, "Si": 0.75}, "PBEsol on the mesh": {"Ga": 0.07, "Mn": 3.21, "Si": 0.72}}, "isotopes": {"⁵⁵Mn": {"I": "5/2", "γ/2π_MHz/T": 10.529, "Q_barn": 0.33, "natural_abundance_percent": 100.0, "tests_on_radicals": {"with pure d spin": {"all_electron_a_in_HSE06_MHz": -291, "VASP's_error_percent": {"HSE06": -9, "r²SCAN": 13, "PBEsol": 0}}}}, "⁶⁹Ga": {"I": "3/2", "γ/2π_MHz/T": 10.248, "Q_barn": 0.171, "natural_abundance_percent": 60.108, "tests_on_radicals": {"with s-like spin": {"all_electron_a_in_HSE06_MHz": 1783, "VASP's_error_percent": {"HSE06": 1, "r²SCAN": -4, "PBEsol": 1}}, "with pure p spin": {"all_electron_a_in_HSE06_MHz": -310, "VASP's_error_percent": {"HSE06": 6, "r²SCAN": 39, "PBEsol": 2}}, "VASP's_error_in_b_in_HSE06_percent": 3}}, "²⁹Si": {"I": "1/2", "γ/2π_MHz/T": -8.465, "natural_abundance_percent": 4.6832, "tests_on_radicals": {"with s-like spin": {"all_electron_a_in_HSE06_MHz": -416, "VASP's_error_percent": {"HSE06": 1, "r²SCAN": -5, "PBEsol": 2}}, "with pure p spin": {"all_electron_a_in_HSE06_MHz": -145, "VASP's_error_percent": {"HSE06": 3, "r²SCAN": -15, "PBEsol": 8}}, "VASP's_error_in_b_in_HSE06_percent": -1}}}, "about_the_shells": "No symmetry was imposed on the runs. The approximate point group has those of the crystal's operations that keep the nearby atoms within 0.07 Å (0.2 Å in a flexible network, if its bonds match), and the main spins and their couplings within 15%, in HSE06 or on a mesh if one was run. Spins and tensors are averaged over it, since the supercell and its k-point often have less symmetry than the defect. Where they split like nuclei by more than that, the group found is too low. A shell is the nuclei of one element that lie about as far from the defect's middle and whose principal values match within about 5% of the largest, by symmetry or by chance. Its values are their mean, and its place, neighbours and axis are those of one of them. Only the defect's own atoms, those with the most spin and the most strongly coupled are given, and none that lies nearly as close to the defect's image in the next cell. The values are for one frozen structure, whose spin can be gathered on fewer atoms than ESR finds. A real centre that hops or tunnels between like distortions shows their average, and one on another of the host's sites may differ.", "approximate_point_group": "Cs", "shells": [{"nucleus": "⁵⁵Mn", "count": 1, "role": "the defect's own and the one with the most spin in HSE06", "place_Å": "-0.71 0.73 0.71", "neighbours": "9 Si at 2.45 to 2.80 Å and 1 Ga at 2.49 Å", "spin_on_each_atom": {"HSE06": 3.889, "DD-PBE0": 3.527, "r²SCAN": 3.619, "PBEsol": 3.168, "PBEsol on the mesh": 3.213}, "spin_in_its_sphere_in_HSE06": {"s": 0.025, "p": 0.026, "d": 3.741}, "isotropic_a_MHz": {"HSE06": -110, "DD-PBE0": -90.1, "r²SCAN": -59.6, "PBEsol": -78.8, "PBEsol on the mesh": -78.4}, "core's_part_of_a_in_HSE06_MHz": -237, "axial_b_MHz": {"PBEsol": -8.47, "PBEsol on the mesh": -11.5}, "principal_values_in_HSE06_MHz": [-130, -106, -93.4], "axis_of_b_in_HSE06": "0.58 0.58 -0.58", "quadrupole_coupling_eQVzz/h_MHz": {"DD-PBE0": -31.6, "PBEsol": -21.0, "PBEsol on the mesh": -28.9}, "η_in_HSE06": 0.29}, {"nucleus": "⁶⁹Ga", "count": 1, "role": "the defect's own", "place_Å": "0.71 -0.73 -0.71", "from_the_nearest_atom_with_the_most_spin_Å": 2.49, "neighbours": "4 Si at 2.34 to 2.47 Å and 1 Mn at 2.49 Å", "spin_on_each_atom": {"HSE06": 0.041, "DD-PBE0": 0.059, "r²SCAN": 0.057, "PBEsol": 0.079, "PBEsol on the mesh": 0.071}, "spin_in_its_sphere_in_HSE06": {"s": -0.005, "p": 0.028, "d": 0.007}, "isotropic_a_MHz": {"HSE06": -20.4, "DD-PBE0": -18.0, "r²SCAN": -16.6, "PBEsol": -12.5, "PBEsol on the mesh": -14.8}, "axial_b_MHz": {"HSE06": -2.97, "DD-PBE0": -3.42, "r²SCAN": -3.78, "PBEsol": -3.7, "PBEsol on the mesh": -3.44}, "principal_values_in_HSE06_MHz": [-26.4, -17.6, -17.3], "axis_of_b_in_HSE06": "-0.57 0.59 0.57"}, {"nucleus": "²⁹Si", "count": 1, "place_Å": "-2.14 -0.66 2.14", "from_the_nearest_atom_with_the_most_spin_Å": 2.45, "neighbours": "4 Si at 2.34 to 2.43 Å and 1 Mn at 2.45 Å", "spin_on_each_atom": {"HSE06": 0.024, "DD-PBE0": 0.046, "r²SCAN": 0.044, "PBEsol": 0.068, "PBEsol on the mesh": 0.063}, "spin_in_its_sphere_in_HSE06": {"s": -0.007, "p": 0.009}, "isotropic_a_MHz": {"HSE06": 17.0, "DD-PBE0": 13.0, "r²SCAN": 11.7, "PBEsol": 12.0, "PBEsol on the mesh": 9.92}, "axial_b_MHz": {"HSE06": 1.35, "DD-PBE0": 1.23, "r²SCAN": 1.47, "PBEsol": 1.27, "PBEsol on the mesh": 1.17}, "principal_values_in_HSE06_MHz": [19.7, 15.9, 15.3], "axis_of_b_in_HSE06": "0.55 0.62 -0.55"}, {"nucleus": "²⁹Si", "count": 2, "place_Å": "-0.76 0.78 -1.99", "from_the_nearest_atom_with_the_most_spin_Å": 2.7, "neighbours": "3 Si at 2.35 to 2.39 Å, 1 Ga at 2.47 Å and 1 Mn at 2.70 Å", "spin_on_each_atom": {"HSE06": 0.026, "DD-PBE0": 0.046, "r²SCAN": 0.044, "PBEsol": 0.063, "PBEsol on the mesh": 0.057}, "spin_in_its_sphere_in_HSE06": {"s": 0.003, "p": 0.012}, "isotropic_a_MHz": {"HSE06": -6.37, "DD-PBE0": -5.92, "r²SCAN": -6.82, "PBEsol": -5.3, "PBEsol on the mesh": -6.23}, "axial_b_MHz": {"HSE06": -1.82, "DD-PBE0": -2.17, "r²SCAN": -2.24, "PBEsol": -2.42, "PBEsol on the mesh": -2.17}, "principal_values_in_HSE06_MHz": [-10.0, -4.83, -4.25], "axis_of_b_in_HSE06": "0.73 -0.68 0.05"}, {"nucleus": "²⁹Si", "count": 2, "place_Å": "-2.20 2.17 -0.69", "from_the_nearest_atom_with_the_most_spin_Å": 2.49, "neighbours": "4 Si at 2.33 to 2.42 Å and 1 Mn at 2.49 Å", "spin_on_each_atom": {"HSE06": 0.031, "DD-PBE0": 0.052, "r²SCAN": 0.05, "PBEsol": 0.074, "PBEsol on the mesh": 0.066}, "spin_in_its_sphere_in_HSE06": {"s": -0.003, "p": 0.01, "d": 0.003}, "isotropic_a_MHz": {"HSE06": 6.71, "DD-PBE0": 6.29, "r²SCAN": 4.6, "PBEsol": 5.04, "PBEsol on the mesh": 4.48}, "axial_b_MHz": {"HSE06": 1.03, "DD-PBE0": 1.13, "r²SCAN": 1.25, "PBEsol": 1.2, "PBEsol on the mesh": 1.09}, "principal_values_in_HSE06_MHz": [8.77, 5.76, 5.61], "axis_of_b_in_HSE06": "0.64 -0.55 0.54"}, {"nucleus": "²⁹Si", "count": 1, "place_Å": "-0.76 -2.03 0.76", "from_the_nearest_atom_with_the_most_spin_Å": 2.77, "neighbours": "3 Si at 2.34 to 2.39 Å, 1 Ga at 2.45 Å and 1 Mn at 2.77 Å", "spin_on_each_atom": {"HSE06": 0.007, "DD-PBE0": 0.024, "r²SCAN": 0.021, "PBEsol": 0.04, "PBEsol on the mesh": 0.035}, "spin_in_its_sphere_in_HSE06": {"s": 0.003, "p": 0.001, "d": 0.001}, "isotropic_a_MHz": {"HSE06": -6.22, "DD-PBE0": -6.12, "r²SCAN": -6.62, "PBEsol": -5.66, "PBEsol on the mesh": -6.58}, "axial_b_MHz": {"HSE06": -0.81, "DD-PBE0": -1.03, "r²SCAN": -1.08, "PBEsol": -1.23, "PBEsol on the mesh": -1.12}, "principal_values_in_HSE06_MHz": [-7.83, -5.46, -5.36], "axis_of_b_in_HSE06": "0.64 0.42 -0.64"}, {"nucleus": "²⁹Si", "count": 1, "place_Å": "-0.73 3.47 0.73", "from_the_nearest_atom_with_the_most_spin_Å": 2.74, "neighbours": "4 Si at 2.36 to 2.42 Å and 1 Mn at 2.74 Å", "spin_on_each_atom": {"HSE06": 0.011, "DD-PBE0": 0.028, "r²SCAN": 0.024, "PBEsol": 0.04, "PBEsol on the mesh": 0.037}, "spin_in_its_sphere_in_HSE06": {"s": 0.002, "p": 0.007}, "isotropic_a_MHz": {"HSE06": -4.39, "DD-PBE0": -3.47, "r²SCAN": -3.99, "PBEsol": -2.69, "PBEsol on the mesh": -3.4}, "axial_b_MHz": {"HSE06": -1.46, "DD-PBE0": -1.66, "r²SCAN": -1.73, "PBEsol": -1.76, "PBEsol on the mesh": -1.62}, "principal_values_in_HSE06_MHz": [-7.3, -3.32, -2.55], "axis_of_b_in_HSE06": "0.71 0.00 0.71"}, {"nucleus": "²⁹Si", "count": 2, "place_Å": "-3.52 3.54 -2.03", "from_the_nearest_atom_with_the_most_spin_Å": 4.82, "neighbours": "4 Si at 2.33 to 2.36 Å", "spin_on_each_atom": {"HSE06": 0.015, "DD-PBE0": 0.021, "r²SCAN": 0.021, "PBEsol": 0.027, "PBEsol on the mesh": 0.025}, "spin_in_its_sphere_in_HSE06": {"s": 0.002, "p": 0.008}, "isotropic_a_MHz": {"HSE06": -4.74, "DD-PBE0": -5.17, "r²SCAN": -6.09, "PBEsol": -5.21, "PBEsol on the mesh": -5.63}, "axial_b_MHz": {"HSE06": -0.83, "DD-PBE0": -0.98, "r²SCAN": -1.02, "PBEsol": -1.15, "PBEsol on the mesh": -1.02}, "principal_values_in_HSE06_MHz": [-6.39, -3.95, -3.88], "axis_of_b_in_HSE06": "-0.51 0.62 -0.59"}], "agreement_between_methods": {"about": "Each is against HSE06. The overlap is 1 − Σ|s − s′|/Σ(|s| + |s′|) over all atoms, and is 1 where their spins are the same. The counts and the mean are over the shells above that have a principal value of 5 MHz or more in HSE06, and the mean is of the changes' sizes, in the principal value whose axis lies nearest to that of HSE06's largest.", "DD-PBE0": {"overlap_of_the_atoms'_spins": 0.92, "shells_with_the_same_sign_of_a": "8 of 8", "same_strongest_shell": true, "mean_change_in_the_largest_principal_value_percent": 8}, "r²SCAN": {"overlap_of_the_atoms'_spins": 0.94, "shells_with_the_same_sign_of_a": "8 of 8", "same_strongest_shell": true, "mean_change_in_the_largest_principal_value_percent": 18}, "PBEsol": {"overlap_of_the_atoms'_spins": 0.83, "shells_with_the_same_sign_of_a": "8 of 8", "same_strongest_shell": true, "mean_change_in_the_largest_principal_value_percent": 16}}, "host_crystal": {"space_group": "Fd-3m", "primitive_cell_Å": ["0.0000 2.7221 -2.7221", "-2.7221 -2.7221 0.0000", "0.0000 2.7221 2.7221"], "supercell_matrix": [[-3, -6, -3], [-3, 0, 3], [-3, 0, -3]], "nearest_image_Å": 16.3}, "run_times": ["a rough start in PBEsol or PBEsol+U, an HSE06 relaxation, and the couplings in HSE06 and then in the three other methods, and in PBEsol on a mesh, in VASP (217 atoms): 10,138 s on 32 vCPUs (AMD EPYC)."]}